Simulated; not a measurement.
{"formula": "K2NaIBr6", "space_group": "P-1", "property": "effective masses", "method": {"name": "r²SCAN+rVV10 without spin–orbit coupling or phonons, as the bare bands' conductivity masses, averaged over each edge's carriers at 300 K", "program": "The DFT code and BoltzTraP2 26.3.1", "known_error": "We have no test on bands as narrow as its holes', whose masses depend strongly on the functional, and whose real carriers often hop as small polarons, while in our tests the electrons' masses of 12 semiconductors were 8% off HSE06's."}, "notes": ["A carrier's mass is the harmonic mean over directions.", "The distance to the next band is the least at one k-point, among the states within 0.1 eV of the edge.", "Spin–orbit coupling on its heavy atoms can change the masses markedly.", "Coordinates of k are in the reciprocal axes of the conventional cell.", "The remaining notes are on the crystal's structure and ground state.", "The gap of a halide in r²SCAN+rVV10 is typically 25 to 35% too narrow, by our tests.", "With spin–orbit coupling a gap in r²SCAN+rVV10 is usually too narrow, so it needn't be nearer the real one than the gap without."], "caution": "The crystal's structure or ground state is in some doubt; see the notes after the results.", "values": {"electron_mass_mₑ": 2.2, "electron_masses_by_direction_mₑ": {"at 12° from [110]": 0.87, "at 8° from [1−1−1]": 5.3, "at 25° from the normal to the bc plane": 27}, "electron_density_of_states_mass_mₑ": 4.4, "effective_density_of_conduction_states_at_300_K_per_cm3": 2.3e+20, "conduction_bottom_at": "zone-boundary point k = (0, 0, 0.5)", "distance_to_the_next_conduction_band_eV": 0.07, "hole_mass_mₑ": 6.0, "hole_masses_by_direction_mₑ": {"at 13° from [110]": 2.5, "at 13° from the normal to the ab plane": 14, "at 12° from [1−10]": 43}, "hole_density_of_states_mass_mₑ": 11, "effective_density_of_valence_states_at_300_K_per_cm3": 8.8e+20, "valence_top_at": "near k = (0.14, 0.28, −0.11)", "distance_to_the_next_valence_band_eV": 0.15}, "structure": {"cell": {"a": 5.987, "b": 7.105, "c": 9.647, "alpha": 107.16, "beta": 123.92, "gamma": 81.73}, "sites": [["K", "2i", 0.2127, 0.7409, 0.4505], ["Na", "1a", 0, 0, 0], ["I", "1e", 0.5, 0.5, 0], ["Br", "2i", 0.1295, 0.2026, 0.3632], ["Br", "2i", 0.3146, 0.3909, 0.1693], ["Br", "2i", 0.5489, 0.8761, 0.1764]], "relaxed_in": "r²SCAN+rVV10", "starting_structure": "a calculated one from the Alexandria database"}, "ground_state": {"method": "r²SCAN+rVV10", "program": "dft", "energy_above_hull_meV_per_atom": 66, "magnetic_order": "none"}, "notes_on_the_results": {"notes": ["The remaining notes are on the crystal's structure and ground state.", "The crystal's relaxation moved far from the starting structure."]}, "run_times": {"this_property": ["r²SCAN+rVV10 single point with band energies, 5 runs (10 atoms, 36 k-points): from 8 s (bands at 302 k-points) to 18 s (bands at 320 k-points) on 16 vCPUs, summing to 62 s.", "r²SCAN+rVV10 single point with band energies (10 atoms, 36 k-points, bands at 2 k-points): 10 s on 4 vCPUs (Intel Xeon).", "BoltzTraP2, band interpolation and Boltzmann transport (10 atoms, 7 bands, 618 irreducible k-points): 7 s on 4 vCPUs (Intel Xeon).", "Together these used 18 vCPU-minutes."]}}